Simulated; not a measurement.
{"formula": "ZnIn2S4", "space_group": "R3m", "property": "piezoelectric response", "method": {"name": "r²SCAN+rVV10, from the Berry phases and stresses of strained cells, the Born charges and the vibrations at Γ, at 0 K, with the response to a field in r²SCAN", "program": "dft", "known_error": "In our tests of r²SCAN on three crystals like wurtzite, d₃₃ was 2 to 20% from the measured one, and a soft crystal's coefficients, or those whose electrons' and atoms' parts largely cancel, can be much further off."}, "notes": ["The coefficients are the independent ones of one domain, in Voigt's notation, with x along a and y in the plane of a and b. e is for a held strain, and d for a free crystal. Both change sign in the inverted crystal.", "The remaining notes are on the crystal's structure and ground state.", "A real form can lie above another if it is made at high pressure or temperature. DFT can also misrank two forms, as r²SCAN puts rutile above anatase, and hcp Co above bcc."], "caution": "The crystal's structure or ground state is in some doubt; see the notes after the results.", "values": {"largest_longitudinal_e_C_per_m2": 1.09, "largest_longitudinal_d_pC_per_N": 17.8, "largest_shear_d_pC_per_N": 13.9, "size_of_hydrostatic_d_pC_per_N": 15.7, "largest_longitudinal_g_mV_m_per_N": 141, "largest_thickness_coupling_k2_percent": 14.5, "largest_shear_thickness_coupling_k2_percent": 5.1, "largest_clamped_film_e31f_C_per_m2": 0.22, "largest_harvesting_figure_GPa": 0.46, "e_C_per_m2": {"e15": 0.04, "e22": 0.01, "e31": 0.34, "e33": 1.09}, "d_pC_per_N": {"d15": 3.5, "d22": -0.1, "d31": -1.0, "d33": 17.8}, "elastic_constants_GPa": {"C11": 109, "C12": 49.5, "C13": 28.5, "C33": 64.6, "C44": 13.3, "C14": -4.2}}, "structure": {"cell": {"a": 3.875, "c": 36.669}, "sites": [["Zn", "3a", 0, 0, 0], ["In", "3a", 0, 0, 0.2292], ["In", "3a", 0, 0, 0.4542], ["S", "3a", 0, 0, 0.092], ["S", "3a", 0, 0, 0.3473], ["S", "3a", 0, 0, 0.5207], ["S", "3a", 0, 0, 0.9299]], "relaxed_in": "r²SCAN+rVV10", "starting_structure": "a measured one from the Crystallography Open Database"}, "ground_state": {"method": "r²SCAN+rVV10", "program": "dft", "energy_above_hull_meV_per_atom": 79, "magnetic_order": "none"}, "notes_on_the_results": {"notes": ["The longitudinal e is largest in size along c, at +1.09 C/m². Of that, +0.21 comes from the electrons with the atoms held, and +0.88 from the atoms' shifts, to which the vibration at 165 cm⁻¹ (74% S and 23% Zn, by kinetic energy) gives +0.44.", "A plate's most nearly longitudinal thickness vibration has a coupling k² of up to 14.5%, with the plate's normal along c. Along it, the static permittivity with the cell held is 12.2, and the stiffness against stretching is 65 GPa. A shear thickness vibration's k² is up to 5.1%, with the normal along (x, y, z) = (0.00, 0.67, 0.74). Its motion is along (x, y, z) = (0.00, −0.58, 0.81), with an e of 0.39 C/m² in size and a stiffness at zero field of 26.4 GPa. The static permittivity along that normal is 12.0.", "In a film that its substrate holds in the plane, the transverse coefficient e₃₁,f, which is the charge on its faces for a stretch in the plane, is up to 0.22 C/m² in size, with the film's normal along (x, y, z) = (0.00, −0.85, 0.53). With that normal, e₃₁,f is +0.22 C/m² for a stretch along (x, y, z) = (0.00, 0.53, 0.85), against −0.03 for one across that. Of the +0.22, −0.06 comes from the electrons with the atoms held, and +0.28 from the atoms' shifts, to which the vibration at 289 cm⁻¹ (80% S and 20% In, by kinetic energy) gives +0.31. The harvesting figure e₃₁,f²/ε is up to 0.46 GPa, with the normal along (x, y, z) = (0.00, −0.86, 0.52), where the film's relative permittivity is 12.3.", "In size, the largest longitudinal d is 17.8 pC/N, along c. The largest voltage coefficient g of a plate with electrodes on its faces, which is d over the free crystal's permittivity, both along its normal, is 141 mV m/N, along c. The largest shear coefficient of any cut is 13.9 pC/N in size, with the field along (x, y, z) = (0.00, 0.61, 0.79), and the shear in a plane that contains the field. The hydrostatic coefficient, which is the polarisation that an equal pressure on all sides gives, is 15.7 pC/N in size. For a field along the polar axis, in whichever sense gives the larger result, the least of the three principal strain coefficients is −1.0 pC/N.", "The remaining notes are on the crystal's structure and ground state.", "The crystal lies 79 meV per atom above another structure of this formula, one from the Materials Project in space group Fd-3m.", "At its size, the gap in r²SCAN+rVV10 is typically 20 to 40% too narrow, by our tests, and can be under half the real one."]}, "run_times": {"this_property": ["r²SCAN+rVV10 finite-difference Γ-point phonons with their ground state (7 atoms, 256 k-points): 28 s on 16 vCPUs (AMD EPYC).", "r²SCAN DFPT permittivity and Born charges with their ground state (7 atoms, 256 k-points, 800-point k-mesh for the density and further k-points of its own for the field's response): 2.8 min on 4 vCPUs (AMD EPYC 9R45).", "r²SCAN+rVV10 single point with Berry-phase polarisation, 4 runs (7 atoms, 12×12×12 k-mesh): 23 to 66 s each on 16 vCPUs, summing to 3.2 min.", "r²SCAN+rVV10 single point with Berry-phase polarisation (7 atoms, 12×12×12 k-mesh): 17 s on one H100 GPU.", "Together these used 70 vCPU-minutes and 17 s of an H100."]}}